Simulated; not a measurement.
{"formula": "GaSb", "space_group": "F-43m", "property": "point defect", "of": {"defect": "interstitial Fe"}, "method": {"name": "HSE06 supercell at one k-point, with the atoms relaxed from where r²SCAN+rVV10 left them after a search in PBEsol, and corrected for its size, with r²SCAN+rVV10's changes of energy in a larger supercell of 128 atoms", "program": "VASP 6.6.1, with our DFT code for the band gap and the permittivities, and pydefect 0.10.1 for the correction", "known_error": "Twelve levels of V to Ni in five semiconductors, none an oxide or halide, lay 0.2 eV too near the valence band on average and up to 0.75; those tests had no larger supercell and no relaxation in the hybrid. This method failed a later check on impurities in Ge, which was that check's only host with a gap under 1 eV. It missed 9 of 19 measured levels, and we allowed at most a fifth. With each missed one put at a band edge, it was off by 31% of the gap on average, and a guess of mid-gap by 24%. That leaves out 11 more, which it hadn't settled or hadn't been run for."}, "notes": ["Charges from +4 to −4 were calculated, in a supercell of 54 atoms whose images lie 12.9 Å apart. There, at one mean-value k-point, away from Γ, VASP relaxed 51 defect structures with PBEsol, and then, with r²SCAN+rVV10, the best at each charge that the defect held. A relaxation stops, often at its first step in the second functional, once it is predicted to gain under 4 meV more in the first or 8 meV in the second, and that gain is counted. One that runs out of steps may have up to 50 meV left. The size correction (after Kumagai and Oba) uses a static permittivity of 16.2. Across a direct gap of only 0.52 eV that permittivity may be too large, and so the correction too small.", "Only its likeliest places were calculated, so a lower one may have been missed. Only the nearest neighbours are listed, so longer bonds may be left out.", "The remaining notes are on the crystal's structure and ground state.", "Without spin–orbit coupling, a narrow gap in r²SCAN+rVV10 of a compound of Sb, Te, Hg or Tl can be too wide as well as too narrow.", "With spin–orbit coupling a gap in r²SCAN+rVV10 is usually too narrow, so it needn't be nearer the real one than the gap without."], "caution": "Some of these results are doubtful; see the notes after them.", "structure": {"cell": {"a": 6.104}, "sites": [["Ga", "4a", 0, 0, 0], ["Sb", "4c", 0.25, 0.25, 0.25]], "relaxed_in": "r²SCAN+rVV10", "starting_structure": "a calculated one from the Materials Project"}, "values": {"host_band_gap_eV": 0.87, "stable_charges": [1, 0], "further_charges_may_be_stable": true, "transition_levels": [{"charges": "+1/0", "above_valence_band_eV": null, "below_conduction_band_eV": null}]}, "ground_state": {"method": "r²SCAN+rVV10", "program": "our DFT code", "energy_above_hull_meV_per_atom": 0, "magnetic_order": "none"}, "notes_on_the_results": {"notes": ["VASP then relaxed the perfect cell and eleven of the defect's structures in HSE06, on the same lattice but without dispersion forces. The perfect cell's atoms hardly moved. The valence-band top is the perfect cell's highest level, moved by r²SCAN's step from its k-point to the true top, and the gap of 0.9 eV is HSE06's by our DFT code. These values leave out spin–orbit coupling, which narrows the ground state's gap by 0.22 eV.", "With r²SCAN+rVV10, VASP also relaxed the states that are stable or nearly so in a larger supercell, of 128 atoms whose images lie 17.3 Å apart, and corrected them likewise. That changed their energies by −0.05 eV at +2, +0.01 eV at +1 and 0.00 eV at 0. HSE06 wasn't run in that cell, and its energies at those charges are given the same changes.", "As the Fermi level rises through the gap, the defect's charge goes from +1 to 0. (+1/0) isn't settled: at a charge of 0, a further electron may well be held like the one before it, but this method can't show by how much. It isn't known whether the defect can turn negative.", "Counting from the valence-band top, the study from r²SCAN+rVV10's energies, in the same gap, has (+1/0) at 0.63 eV.", "At a charge of +1, with three unpaired electrons and 97% of the atoms' spin on one Fe, it has 4 Ga at 2.65 to 2.75 Å and 6 Sb at 2.87 to 3.23 Å.", "In HSE06 some of the charge is in a band at a charge of +4 and +3, so those are left out.", "At a charge of −3 the run of a structure that isn't among the stable ones in r²SCAN didn't finish soundly, and is left out.", "The defect's own relaxation in HSE06 gained 0.06 eV at +2, 0.02 eV at +1, 0.02 eV at 0, 0.07 eV at −1, 0.05 eV at −2 and 0.04 eV at −4.", "At a charge of −4 at least one starting structure didn't settle, or rearranged the whole cell, and is left out. Where Fe has a partly filled d or f shell, its levels are less sure, since its starting structures and spins come from semilocal functionals, and a hybrid too can misplace such a shell.", "These further numbers aren't settled. By HSE06's own states, at +4, +3, +2, +1, 0, −1, −2 and −4, (+1/0) lies 0.39 eV inside the conduction band.", "The functionals r²SCAN+rVV10, HSE06 and DD-RSH-CAM agree that this defect can turn positive (a donor level), but not on its charges: in r²SCAN+rVV10 and HSE06 it is stable at a charge of +1 and 0; in DD-RSH-CAM at +2, +1 and 0. A level counts here however deep it is, and needn't dope the crystal. Further charges may be stable in each. No level has a value in two of them. These results aren't independent: each hybrid starts from r²SCAN+rVV10's structures and spins and tries no other charge, and r²SCAN+rVV10 takes HSE06's band edges."]}, "run_times": {"this_property": ["Our DFT code, r²SCAN single point, 2 runs (2 atoms): 3 s (6×6×6 k-mesh) and 4 s (9×9×9 k-mesh) on 4 vCPUs (AMD EPYC).", "Our DFT code, r²SCAN single point with band energies, 3 runs (2 atoms, 7×7×7 k-mesh): from 3 s (bands at 9 k-points) to 5 s (bands at 83 k-points) on 4 vCPUs (AMD EPYC), summing to 12 s.", "Our DFT code, HSE06 single point with band energies (2 atoms, 7×7×7 k-mesh, bands at 3 k-points): 19 s on 16 vCPUs (AMD EPYC).", "Our DFT code, r²SCAN DFPT Γ-point phonons, permittivity and Born charges with their ground state (2 atoms, 9×9×9 k-mesh, further k-points of its own for the field's response): 13 s on 4 vCPUs (AMD EPYC).", "pydefect, finite-size charge corrections, 69 runs: 1 to 4 s each on 4 vCPUs, summing to 2.9 min.", "Its runs, timed or not, include those on the perfect crystal, and the semilocal search for the defect's structures."]}}